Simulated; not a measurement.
{"material": "amorphous Hf₅₉Al₂₉Zr₁₂ oxide", "family": "optical oxide films and glasses", "design": {"base": "Hf", "second": "Al", "second_percent": 29, "third": "Zr", "third_percent": 12, "fourth": null, "fourth_percent": 0}, "nominal_atomic_percent": {"Al": 10.16, "Hf": 20.67, "O": 64.97, "Zr": 4.2}, "method": "One cell of this glass, which learned potentials quenched from the melt and DFT then relaxed. One cell's values scatter about the glass's. Springs kept the hot anions from pairing. So fast a quench leaves more disorder than a real glass has, and the composition may really crystallise or unmix. VASP then calculated the cells in r²SCAN+rVV10 at one k-point, without spin. A learned potential proposes how the ions follow a strain or a field, and directions in which it slides are pinned. That can leave one cell's modulus a fifth too high. The moduli are Voigt's averages, an upper bound. Neighbours are counted within 1.32 times the cation's usual distance to its three nearest anions, and their means are over the cations. The mean bond length averages each kind of bond's median. The formation energy is from the elements' crystals and molecules, with no correction. The electrons' responses are plain r²SCAN's. The spectrum is of independent electrons on a finer mesh, with the empty bands raised by HSE06's shift. Tauc's line is fitted where α is 30,000 to 200,000 per cm, and no gap is given where it ends well below the cells' lowest transitions. The index is at 633 nm, from ε∞ in a finite field, with that spectrum's dispersion.", "check_against_measurements": {"summary": "Against measurements on dense films and bulk glasses of oxides and oxynitrides, this method's mean error, and its root-mean-square error in a change, were: density 1% low and 5% (45 cases); Young's modulus 18% low and 21% (29 cases); index 1% high and 3% (34 cases); dielectric constant κ 3% low and 37% (76 cases); Tauc gap 13% low and 23% (31 cases, and 1 with no value). Over amorphous materials of all sorts, they were 1% high and 2% for 50 bond lengths, and 1% high and 13% for 53 coordination numbers. No formation energy or thermal conductivity was compared.", "properties": {"density": {"bar": "met", "least_change_taken_as_resolved": "12%"}, "Young's modulus": {"bar": "missed, with an error in a change of 21% (23% among films), against a bar of 11% and 64% for predicting no change", "least_change_taken_as_resolved": "26%"}, "refractive index": {"bar": "missed, with an error in a change of 4.1% among films, against a bar of 3.5% and 19% for predicting no change", "least_change_taken_as_resolved": "7%"}, "dielectric constant κ": {"bar": "missed, with an error in a change of 37% (45% among films), against a bar of 15% and 90% for predicting no change", "least_change_taken_as_resolved": "57%"}, "Tauc gap": {"bar": "missed, with an error in a change of 23%, against a bar of 9% and 39% for predicting no change", "least_change_taken_as_resolved": "26%"}, "mean bond length": {"bar": "missed, with an error in a change of 2.7% among films, against a bar of 2% and 22% for predicting no change", "least_change_taken_as_resolved": "4%"}, "mean coordination number": {"bar": "missed, with an error in a change of 13% (15% among films), against a bar of 10% and 69% for predicting no change", "least_change_taken_as_resolved": "17%"}}}, "atoms_in_the_cell": {"Al": 10, "Hf": 20, "O": 63, "Zr": 4}, "density_g_per_cm3": 7.452, "youngs_modulus_gpa": 156.098, "mean_coordination": 5.853, "mean_bond_length_angstrom": 2.046, "formation_energy_ev_per_atom": -3.559, "static_dielectric_constant": 15.325, "refractive_index": 2.003, "tauc_gap_ev": 5.273, "bulk_modulus_gpa": 145.913, "shear_modulus_gpa": 59.052, "electronic_dielectric_constant": 3.902, "hse06_gap_between_levels_at_gamma_ev": 5.083, "failures": [], "structure_from_the_learned_potential": {"cubic_cell_side_angstrom": 10.522, "positions_angstrom": {"Al": [[7.825, 2.873, 4.905], [1.406, 7.997, 8.958], [4.567, 3.23, 1.607], [4.092, 9.614, 7.328], [4.241, 7.243, 8.391], [8.345, 2.526, 8.11], [6.547, 4.786, 6.982], [2.146, 1.693, 6.841], [7.605, 2.424, 0.503], [0.054, 6.889, 1.658]], "Hf": [[6.567, 10.015, 4.537], [0.596, 2.7, 1.287], [8.682, 9.949, 1.786], [8.307, 6.768, 9.5], [0.669, 5.145, 4.412], [8.244, 4.973, 1.981], [2.639, 10.044, 4.197], [6.764, 9.968, 9.148], [3.417, 6.798, 2.712], [2.718, 2.649, 3.688], [5.486, 1.826, 6.715], [9.965, 10.056, 8.132], [1.336, 10.078, 1.114], [2.67, 5.086, 0.195], [8.841, 7.544, 6.449], [0.547, 4.676, 8.295], [3.459, 4.519, 6.457], [3.472, 1.396, 9.813], [5.763, 4.518, 9.778], [6.407, 7.716, 1.306]], "O": [[10.244, 0.757, 1.601], [2.953, 8.487, 8.369], [2.229, 0.853, 2.58], [0.895, 9.263, 4.772], [6.679, 9.372, 2.516], [2.649, 4.44, 4.595], [8.589, 10.427, 3.753], [6.356, 3.537, 1.16], [7.406, 3.183, 9.435], [3.206, 9.044, 5.873], [5.628, 1.048, 8.681], [3.268, 0.676, 7.832], [7.336, 3.133, 6.721], [6.672, 1.527, 4.965], [7.632, 4.253, 3.805], [9.859, 3.242, 8.013], [4.466, 7.855, 1.383], [7.707, 0.69, 0.508], [4.573, 2.768, 3.272], [0.659, 3.374, 3.285], [2.608, 8.936, 2.488], [0.522, 9.286, 9.795], [4.289, 6.012, 9.637], [5.405, 8.602, 8.18], [7.372, 6.688, 2.753], [6.944, 5.913, 0.389], [9.421, 2.27, 5.136], [1.747, 6.414, 1.433], [0.571, 0.785, 7.159], [1.777, 1.259, 5.065], [1.89, 6.756, 4.113], [9.489, 6.135, 0.476], [7.207, 8.171, 5.235], [4.661, 10.267, 3.744], [5.73, 9.442, 0.155], [3.134, 10.063, 0.111], [2.164, 3.309, 7.683], [5.139, 3.835, 7.829], [1.554, 1.437, 10.446], [8.38, 0.772, 8.411], [0.94, 4.054, 10.278], [4.196, 5.193, 1.715], [3.627, 6.475, 6.912], [3.771, 2.407, 5.902], [9.044, 3.229, 1.209], [0.419, 8.244, 7.463], [8.04, 8.463, 0.305], [6.754, 5.781, 8.458], [7.725, 5.854, 6.125], [8.271, 8.525, 8.344], [9.139, 9.712, 6.275], [10.367, 8.647, 1.798], [5.446, 10.373, 6.324], [4.665, 1.417, 0.956], [9.538, 6.118, 8.104], [10.214, 6.827, 5.296], [1.624, 6.296, 9.273], [2.552, 3.361, 1.674], [4.81, 7.144, 4.044], [5.403, 4.852, 5.592], [1.327, 5.393, 6.472], [9.96, 5.722, 2.861], [4.033, 3.447, 10.212]], "Zr": [[4.499, 10.044, 1.668], [1.726, 7.58, 5.989], [10.162, 0.442, 5.086], [6.493, 6.255, 4.533]]}}, "structure_relaxed_by_dft": {"cubic_cell_side_angstrom": 10.512, "positions_angstrom": {"Al": [[7.822, 2.879, 4.908], [1.4, 7.986, 8.943], [4.558, 3.216, 1.601], [4.09, 9.596, 7.317], [4.238, 7.229, 8.383], [8.33, 2.521, 8.096], [6.535, 4.785, 6.976], [2.145, 1.687, 6.833], [7.592, 2.42, 0.501], [0.057, 6.878, 1.663]], "Hf": [[6.561, 10.011, 4.539], [0.59, 2.688, 1.283], [8.672, 9.934, 1.784], [8.297, 6.769, 9.49], [0.66, 5.133, 4.417], [8.237, 4.974, 1.97], [2.638, 10.027, 4.195], [6.76, 9.964, 9.14], [3.409, 6.797, 2.702], [2.714, 2.646, 3.682], [5.48, 1.835, 6.709], [9.958, 10.049, 8.12], [1.341, 10.067, 1.11], [2.665, 5.071, 0.195], [8.833, 7.544, 6.443], [0.545, 4.675, 8.29], [3.458, 4.515, 6.45], [3.483, 1.39, 9.793], [5.753, 4.512, 9.776], [6.397, 7.708, 1.306]], "O": [[10.229, 0.752, 1.597], [2.95, 8.474, 8.355], [2.213, 0.846, 2.578], [0.889, 9.249, 4.776], [6.668, 9.362, 2.522], [2.64, 4.436, 4.592], [8.576, 10.428, 3.752], [6.348, 3.535, 1.158], [7.391, 3.175, 9.421], [3.211, 9.026, 5.863], [5.598, 1.048, 8.693], [3.267, 0.665, 7.813], [7.325, 3.136, 6.714], [6.667, 1.532, 4.966], [7.637, 4.253, 3.802], [9.839, 3.247, 7.998], [4.454, 7.854, 1.372], [7.7, 0.687, 0.501], [4.575, 2.758, 3.267], [0.664, 3.365, 3.274], [2.605, 8.924, 2.486], [0.525, 9.275, 9.782], [4.275, 5.996, 9.624], [5.4, 8.588, 8.18], [7.377, 6.686, 2.75], [6.937, 5.906, 0.389], [9.42, 2.282, 5.149], [1.746, 6.405, 1.435], [0.573, 0.795, 7.16], [1.784, 1.252, 5.061], [1.891, 6.743, 4.113], [9.475, 6.137, 0.48], [7.207, 8.167, 5.216], [4.653, 10.267, 3.752], [5.735, 9.423, 0.159], [3.139, 10.052, 0.108], [2.162, 3.303, 7.68], [5.133, 3.825, 7.817], [1.557, 1.428, 10.446], [8.359, 0.77, 8.387], [0.931, 4.045, 10.266], [4.197, 5.191, 1.705], [3.624, 6.469, 6.903], [3.764, 2.407, 5.894], [9.034, 3.223, 1.2], [0.41, 8.241, 7.451], [8.032, 8.461, 0.306], [6.744, 5.775, 8.451], [7.713, 5.854, 6.127], [8.262, 8.519, 8.334], [9.134, 9.71, 6.267], [10.356, 8.637, 1.801], [5.462, 10.356, 6.336], [4.671, 1.416, 0.953], [9.535, 6.123, 8.096], [10.205, 6.809, 5.293], [1.619, 6.286, 9.267], [2.557, 3.356, 1.666], [4.804, 7.147, 4.036], [5.396, 4.85, 5.586], [1.331, 5.389, 6.471], [9.956, 5.716, 2.863], [4.028, 3.435, 10.194]], "Zr": [[4.501, 10.034, 1.671], [1.719, 7.567, 5.979], [10.152, 0.446, 5.066], [6.491, 6.261, 4.526]]}}, "run_times": ["melt and quench on the learned potential PET-MAD-S 1.6 (with VASP's single points, to correct its pressure), 6 runs (97 to 100 atoms): 6,528 to 9,343 s each on 4 vCPUs (AMD EPYC).", "r²SCAN+rVV10 relaxation in VASP, 6 runs (97 to 100 atoms): 247 to 728 s each on 16 vCPUs (AMD EPYC, Intel Xeon).", "r²SCAN response to a field in VASP, 4 runs (97 to 100 atoms): 731 to 1,712 s each on 16 vCPUs (AMD EPYC, Intel Xeon).", "r²SCAN+rVV10 force constants in VASP, 4 runs (97 to 100 atoms): 375 to 1,293 s each on 16 vCPUs (AMD EPYC, Intel Xeon).", "r²SCAN+rVV10 elastic constants in VASP, 6 runs (97 to 100 atoms): 806 to 2,188 s each on 16 vCPUs (AMD EPYC, Intel Xeon).", "HSE06 levels in VASP, 4 runs (97 to 100 atoms): 161 to 329 s each on 16 vCPUs (AMD EPYC).", "r²SCAN optical spectrum in VASP, 4 runs (97 to 100 atoms): 496 to 1,137 s each on 16 vCPUs (AMD EPYC)."]}